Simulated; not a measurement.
{"formula": "Mn2NbGa", "space_group": "P4/mmm", "property": "electric field gradients and quadrupole couplings", "method": {"name": "r²SCAN", "program": "dft", "known_error": "In our tests on 74 crystals, none a known magnet or with a U, 83 quadrupole couplings lay typically 10% from the measured ones, but small ones can be far off, and in four salts with nearly degenerate d orbitals Fe's Mössbauer splittings were mostly 1.6 to 3 times too large."}, "notes": ["The gradients are for atoms at rest. Vzz is the tensor's principal value of largest size. A coupling is the size of eQVzz/h, for the isotope's tabulated quadrupole moment Q (Stone, IAEA, INDC(NDS)-0833, 2021).", "The gradients are those of the magnetic state, whose order, uneven filling of the orbitals or slight distortion can give a site a gradient or an asymmetry that the structure's symmetry forbids. Where it makes a site's atoms differ, the largest is given. An NQR line leaves out the hyperfine field of that order, which would split it.", "The remaining notes are on the crystal's structure and ground state.", "r²SCAN can give a metal moments that are too large, or that the real one lacks, and can choose the wrong order.", "r²SCAN's large moments on Mn made several metals' volumes over 5% too large in our tests."], "caution": "Some of these results are doubtful; see the notes after them.", "values": {"sites": {"Mn": {"Vzz_1e21_V_per_m2": -2.94, "asymmetry": 0.08, "isotope": "55Mn", "quadrupole_coupling_size_MHz": 23.5, "highest_NQR_line_MHz": 7.03}, "Nb": {"Vzz_1e21_V_per_m2": -4.74, "asymmetry": 0.0, "isotope": "93Nb", "quadrupole_coupling_size_MHz": 36.7, "highest_NQR_line_MHz": 6.11}, "Ga": {"Vzz_1e21_V_per_m2": 4.86, "asymmetry": 0.0, "Vzz_axis": "along c", "isotope": "69Ga", "quadrupole_coupling_size_MHz": 20.1, "highest_NQR_line_MHz": 10.0}}}, "structure": {"cell": {"a": 4.224, "c": 3.324}, "sites": [["Mn", "2e", 0, 0.5, 0.5], ["Nb", "1a", 0, 0, 0], ["Ga", "1c", 0.5, 0.5, 0]], "relaxed_in": "r²SCAN", "starting_structure": "a calculated one from the Alexandria database"}, "ground_state": {"method": "r²SCAN", "program": "dft", "energy_above_hull_meV_per_atom": 111, "magnetic_order": "ferrimagnetic"}, "notes_on_the_results": {"notes": ["By Löwdin's projections, Ga's p orbital along the axis of Vzz holds 0.83 electrons, and the two across it 1.00 each on average. These counts move charge from anions to cations, so they compare only between sites with like neighbours, and to about 0.03 electron. In our tests an imbalance of under 0.2 electron followed the gradient poorly.", "At Mn and Nb, a coarser mesh of k-points may change the gradient by up to a quarter, or by 0.04 × 10²¹ V/m² where it is small.", "The remaining notes are on the crystal's structure and ground state.", "Another structure of this formula, one from the Materials Project in space group Fm-3m, lies 60 meV per atom below the crystal."]}, "run_times": {"this_property": ["r²SCAN single point with electric field gradients, 2 runs (4 atoms, spin-polarised): 44 s (6,656 k-points) and 69 s (16,606 k-points) on 16 vCPUs (AMD EPYC).", "r²SCAN single point (4 atoms, 3,872 k-points, spin-polarised): 50 s on 4 vCPUs (AMD EPYC).", "Together these used 33 vCPU-minutes."]}}